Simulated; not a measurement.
{"formula": "ScFeRu", "space_group": "Imma", "property": "orbital make-up of the electronic states", "method": {"name": "r²SCAN, with Löwdin's projections of the states", "program": "our DFT code", "known_error": "In our tests on 61 crystals, our DFT code and VASP agreed within 0.05 eV on a centre and 1 point on a share nine times in ten, but another choice of orbitals often changes a share by 10 to 60% of itself, and typically moves a centre by 0.1 eV, or by 0.3 for an early metal's d and 0.7 for a metal's p."}, "notes": ["Our DFT code projects the states on free atoms' orbitals, made orthogonal by Löwdin's method, and our own script averages over energy, so counts and shares are approximate.", "A shell's centre is the mean energy of the middle 80% of its filled states, over all its element's atoms, and its marks are the means around their 10% and 90% points. Its count includes its share of the bonds, so a formally empty shell has one too.", "Energies are from the Fermi level, and states are counted down to −12 eV, or −17 for Sc 3d. A shell may have gaps between its marks, so its centre is a mean and needn't be a level. Weight in a distant band can pull a mark far out, and the centre too.", "Densities of states are of both spins, and are converged to about 5%, except beside narrow peaks and in dips. Those at the Fermi level are averaged over about 0.1 eV, so beside a steep edge they take in its tail.", "The rest of the states lies in shells that aren't named, such as most elements' outer s, or in no orbital, as between the atoms. Most metals' empty p shells aren't projected on, so their neighbours' counts and shares take in part of that weight.", "The d shell of Sc is wide enough to take in part of the neighbours' states, so its weight in the filled states and at the Fermi level can be too high.", "The remaining notes are on the crystal's structure and ground state.", "r²SCAN puts the magnetic metals Cr, Fe and Co too low in energy beside many of their compounds, so one that has been made can seem unstable, most of all where that element is among its competing phases.", "r²SCAN can give a metal moments that are too large, or that the real one lacks, and can choose the wrong order."], "structure": {"cell": {"a": 5.026, "b": 5.199, "c": 7.145}, "sites": [["Sc", "4e", 0, 0.25, 0.6263], ["Fe", "4c", 0.25, 0.25, 0.25], ["Ru", "4a", 0, 0, 0]], "relaxed_in": "r²SCAN", "starting_structure": "a calculated one from the Alexandria database"}, "values": {"filled_shells": {"Sc 3d": {"electrons_per_atom": 1.9, "centre_eV": -1.92, "lower_mark_eV": -4.1, "upper_mark_eV": -0.5}, "Fe 3d": {"electrons_per_atom": 6.7, "centre_eV": -2.74, "lower_mark_eV": -4.4, "upper_mark_eV": -0.8}, "Ru 4d": {"electrons_per_atom": 7.4, "centre_eV": -2.64, "lower_mark_eV": -4.5, "upper_mark_eV": -0.9}}, "states_at_the_fermi_level_per_eV_per_atom": 0.63, "mean_states_per_eV_per_atom_in_ranges_from_the_fermi_level": {"−1.5 to 0 eV": 1.0, "−0.3 to 0 eV": 0.61, "0 to 0.3 eV": 0.7, "0 to 1.5 eV": 0.84}, "shares_at_the_fermi_level_percent": {"Ru 4d": 41, "Fe 3d": 28, "Sc 3d": 19, "the rest": 12}, "states_at_the_fermi_level_per_eV_per_atom_of_its_element": {"Sc 3d": 0.37, "Fe 3d": 0.53, "Ru 4d": 0.77}}, "ground_state": {"method": "r²SCAN", "program": "our DFT code", "energy_above_hull_meV_per_atom": 34, "magnetic_order": "ferromagnetic"}, "notes_on_the_results": {"notes": ["Within 1.5 eV of the Fermi level the density of states, per eV and atom and averaged over about 0.1 eV, is highest (1.44) at −0.80 eV. Within 1.5 eV of the Fermi level it is lowest (0.58) at −0.30 eV."]}, "run_times": {"this_property": ["Our DFT code, r²SCAN single point with density of states (6 atoms, 9×9×9 k-mesh, 16×16×16 k-mesh for the density of states, spin-polarised): 40 s on 16 vCPUs (AMD EPYC)."]}}